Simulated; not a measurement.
{"formula": "VMnCoPt", "space_group": "Pmmm", "property": "relaxed structure and formation energy", "method": {"name": "r²SCAN", "program": "dft", "known_error": "On magnetic metals in our tests, it missed measured formation enthalpies by 0.08 eV per atom and volumes by 2% on average. Its competing phases and elements may have used any of our builds. Put on one zero, their energies agreed within 0.13 meV per atom in nine of ten, but about one magnetic run in fifty ended in another state."}, "notes": ["A learned potential took the relaxation's first steps, and DFT finished it. No distortion of lower symmetry was looked for, except any that an order of spins or orbitals brings, so the crystal may be unstable against one.", "The values with spin–orbit coupling rest on a further run, with no atom moved and the spins started along c. All the others leave it out.", "The hull is built from a list of measured and predicted phases of these elements, in the same method. Most of those were relaxed by a learned potential and then loosely by DFT, which in a few left the potential's cell as it was.", "In our tests the cohesive energies of 22 transition metals missed by 0.4 eV per atom on average, and a compound carries its elements' errors in proportion.", "The states at the Fermi level are averaged over about 0.1 eV.", "Our list of phases has no other structure of this formula, so none was compared.", "r²SCAN puts the magnetic metals Cr, Fe and Co too low in energy beside many of their compounds, so one that has been made can seem unstable, most of all where that element is among its competing phases. In our tests, the formation energies of CoSb, Co₂P, Zr₂Co, HfCo₂, FeGe, FeSi and Cr₃Si lay about 0.1 to 0.2 eV per atom above measured ones, but those of Pt's alloys with Cr or Fe (CrPt₃, FePt, FePt₃ and Fe₃Pt) lay about as far below.", "r²SCAN can give a metal moments that are too large, or that the real one lacks, and can choose the wrong order."], "structure": {"cell": {"a": 3.785, "b": 3.859, "c": 3.658}, "sites": [["V", "1a", 0, 0, 0], ["Mn", "1f", 0.5, 0.5, 0], ["Co", "1d", 0.5, 0, 0.5], ["Pt", "1g", 0, 0.5, 0.5]], "relaxed_in": "r²SCAN", "before_relaxation": {"source": "a calculated one from the Alexandria database", "space_group": "Pmmm", "cell": {"a": 3.664, "b": 3.731, "c": 3.735}, "sites": [["V", "1a", 0, 0, 0], ["Mn", "1f", 0.5, 0.5, 0], ["Co", "1d", 0.5, 0, 0.5], ["Pt", "1g", 0, 0.5, 0.5]]}}, "values": {"formation_energy_eV_per_atom": -0.41, "energy_above_hull_meV_per_atom": 56, "cohesive_energy_eV_per_atom": 4.99, "band_gap_eV": 0.0, "states_at_fermi_level_per_eV_per_atom": 0.53, "unenhanced_sommerfeld_coefficient_mJ_per_K2_per_mol_of_atoms": 1.26, "density_g_per_cm3": 11.19, "volume_Å3_per_atom": 13.36, "magnetic_order": "ferrimagnetic", "kind_of_order_is_decided_in_this_method": true, "net_moment_μB_per_formula_unit": 2.81, "formation_energy_with_spin_orbit_eV_per_atom": -0.406, "band_gap_with_spin_orbit_eV": 0.0, "states_at_fermi_level_with_spin_orbit_per_eV_per_atom": 0.54, "dimensions_of_bonding": 3, "is_polar": false, "nearest_neighbours_Å": {"Mn–Pt": 2.63, "V–Co": 2.63}, "neighbours": {"V": "4 Co at 2.63 Å, 4 Pt at 2.66 Å and 4 Mn at 2.70 Å [cuboctahedron]", "Mn": "4 Pt at 2.63 Å, 4 Co at 2.66 Å and 4 V at 2.70 Å [cuboctahedron]", "Co": "4 V at 2.63 Å, 4 Mn at 2.66 Å and 4 Pt at 2.70 Å [cuboctahedron]", "Pt": "4 Mn at 2.63 Å, 4 V at 2.66 Å and 4 Co at 2.70 Å [cuboctahedron]"}, "shortest_distances_of_other_pairs_Å": {"V–V": 3.66, "Mn–Mn": 3.66, "Co–Co": 3.66, "Pt–Pt": 3.66}, "lowest_mixture_of_other_formulas": [{"formula": "VMnCo2", "space_group": "Fm-3m", "share_of_atoms": 0.5, "formation_energy_eV_per_atom": -0.212, "structure_is_from": "our own calculations"}, {"formula": "MnPt", "space_group": "P4/mmm", "share_of_atoms": 0.25, "formation_energy_eV_per_atom": -0.76, "structure_is_from": "the Materials Project"}, {"formula": "VPt", "space_group": "Pmma", "share_of_atoms": 0.25, "formation_energy_eV_per_atom": -0.678, "structure_is_from": "the Materials Project"}], "energy_above_that_mixture_meV_per_atom": 56}, "notes_on_the_results": {"notes": ["The formation energy is relative to bcc V, antiferromagnetic δ-Mn (lower in r²SCAN than its usual form), ferromagnetic fcc Co (lower in r²SCAN than its usual form) and fcc Pt."]}, "run_times": {"relaxation_and_ground_state": ["The learned potential PET-OMat, first guess at the structure, which DFT may not use (4 atoms): 9 s on 4 vCPUs (AMD EPYC).", "r²SCAN single point (4 atoms, 200 k-points, spin-polarised): 18 s on 4 vCPUs (AMD EPYC).", "r²SCAN relaxation (4 atoms, 700 k-points, spin-polarised, 6 steps): 20 s on 4 vCPUs (AMD EPYC).", "r²SCAN relaxation, 3 runs (spin-polarised): from 25 s (4 atoms, 3,744 k-points, 5 steps) to 2.4 min (8 atoms, 900 k-points, 8 steps) on 16 vCPUs, summing to 3.4 min.", "r²SCAN single point, 19 runs (spin-polarised, light settings): from 9 s (4 atoms, 588 k-points) to 42 s (8 atoms, 320 k-points) on 4 vCPUs, summing to 6.1 min.", "r²SCAN single point, 2 runs (8 atoms, spin-polarised): 14 s (7×7×7 k-mesh, light settings) and 29 s (900 k-points) on 16 vCPUs (AMD EPYC).", "r²SCAN single point with band energies (4 atoms, 3,744 k-points, bands at 615 k-points, spin-polarised): 13 s on 16 vCPUs (AMD EPYC).", "r²SCAN single point with density of states (4 atoms, 2,662 k-points, spin-polarised): 13 s on 16 vCPUs (AMD EPYC).", "r²SCAN+SOC single point with density of states (4 atoms, 2,662 k-points): 31 s on 16 vCPUs (AMD EPYC).", "Together these used 1.8 vCPU-hours."]}}